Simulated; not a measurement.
{"series": "Planar faults in Cu (fcc)", "what_changes": "the fault", "about": "These values are gathered from the members' own records, and the series may have further members that aren't given here. A pair of members is compared in the methods that have both. The methods disagree on it if two put it in opposite orders, each by more than any stated margin, and it's otherwise too close to tell if one is within that margin. Signs are counted likewise. A percentage is null where the mean size is within the margin. Agreement between methods doesn't show that they're right.", "quantities": [{"quantity": "the specific resistance at 300 K, in fΩ m²", "methods_and_checks": ["Plane-wave DFT, of a sharp fault that r²SCAN relaxed. A resistance is from the Landauer transmission, and leaves out the perfect crystals' ballistic one. This method missed its lab check. Aluminium's coherent twin resisted 9 times as much as in its one measurement, in each of two programs. Stacking faults in Al and Au differed from uncertain measurements by a factor of 1.5 on average. These energies haven't been compared with measurements."], "members": [{"member": "extrinsic stacking fault on (1 1 1), with the vector 1/6[1 1 -2] on each of two planes", "r²SCAN": 0.0333, "PBEsol": 0.0359, "LAK": 0.0344}, {"member": "intrinsic stacking fault on (1 1 1), with the vector 1/6[1 1 -2]", "r²SCAN": 0.0536, "PBEsol": 0.0557, "LAK": 0.0543}], "agreement": {"margin": 0.002, "all methods": {"on_each_member's_sign": {"agree": 2, "disagree": 0}, "on_each_pair's_order": {"agree": 1, "disagree": 0}}, "PBEsol against r²SCAN": {"on_each_member's_sign": {"agree": 2, "disagree": 0}, "on_each_pair's_order": {"agree": 1, "disagree": 0}, "mean_difference": 0.00235, "mean_absolute_difference_as_percent_of_the_mean_size": 5.4, "mean_absolute_difference_in_changes_between_members_as_percent_of_their_mean_size": 2.5}, "LAK against r²SCAN": {"on_each_member's_sign": {"agree": 2, "disagree": 0}, "on_each_pair's_order": {"agree": 1, "disagree": 0}, "mean_difference": 0.0009, "mean_absolute_difference_as_percent_of_the_mean_size": 2.1, "mean_absolute_difference_in_changes_between_members_as_percent_of_their_mean_size": 2.0}}}, {"quantity": "the energy, in J/m²", "methods_and_checks": ["Plane-wave DFT, of a sharp fault that r²SCAN relaxed. A resistance is from the Landauer transmission, and leaves out the perfect crystals' ballistic one. This method missed its lab check. Aluminium's coherent twin resisted 9 times as much as in its one measurement, in each of two programs. Stacking faults in Al and Au differed from uncertain measurements by a factor of 1.5 on average. These energies haven't been compared with measurements."], "members": [{"member": "extrinsic stacking fault on (1 1 1), with the vector 1/6[1 1 -2] on each of two planes", "r²SCAN": 0.053, "PBEsol": 0.05, "RPBE": 0.042}, {"member": "intrinsic stacking fault on (1 1 1), with the vector 1/6[1 1 -2]", "r²SCAN": 0.051, "PBEsol": 0.048, "RPBE": 0.039}], "agreement": {"margin": 0.02, "all methods": {"on_each_member's_sign": {"agree": 2, "disagree": 0}, "on_each_pair's_order": {"agree": 0, "disagree": 0, "too_close_to_tell": 1}}, "PBEsol against r²SCAN": {"on_each_member's_sign": {"agree": 2, "disagree": 0}, "on_each_pair's_order": {"agree": 0, "disagree": 0, "too_close_to_tell": 1}, "mean_difference": -0.003, "mean_absolute_difference_as_percent_of_the_mean_size": 5.8, "mean_absolute_difference_in_changes_between_members_as_percent_of_their_mean_size": null}, "RPBE against r²SCAN": {"on_each_member's_sign": {"agree": 2, "disagree": 0}, "on_each_pair's_order": {"agree": 0, "disagree": 0, "too_close_to_tell": 1}, "mean_difference": -0.0115, "mean_absolute_difference_as_percent_of_the_mean_size": 22.1, "mean_absolute_difference_in_changes_between_members_as_percent_of_their_mean_size": null}}}]}